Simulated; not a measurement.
{"formula": "Ta2NbRh", "space_group": "Ama2", "property": "optical response and colour of a metal", "method": {"name": "r²SCAN", "program": "dft", "known_error": "In our tests on 21 metals, its reflectance near 633 nm missed the measured one by 4 percentage points in the median, but by 19 to 28 in copper, TiN and AuAl₂, and in an earlier test by 38 in VN."}, "notes": ["The spectrum is that of independent particles, without local fields or spin–orbit coupling. The free electrons' damping isn't calculated, but taken as 0.1 eV. The transitions between bands are smeared by 0.1 eV, and their lifetimes, which would smooth peaks and dips, are left out.", "A reflectance is a flat surface's at normal incidence, and the colour is that of its mirror reflection in daylight. They and ε are means over polarisations. The film is free-standing and has that mean ε, and the sunlight is AM1.5G. The sphere is far smaller than the wavelength, and a value for a range is a mean over photon energy.", "The lowest plasmon is taken as the first energy at which ε₁ rises through zero with an ε₂ under 2, or under 5 if that zero is sharp. The strongest peak of energy loss can lie far higher. Over 8 eV ε₁ often grazes zero, so the plasmon can be many eV wide, and another zero could have counted. Its energy hasn't been tested against measurement."], "values": {"unscreened_plasma_energy_of_free_electrons_eV": 3.74, "polarisation_of_plasmon_and_onset": "none, as they are those of the mean ε", "lowest_plasmon_eV": 10.41, "interband_onset_eV": null, "reflectance_percent": {"450 nm": 68, "550 nm": 65, "633 nm": 65, "650 nm": 66}, "permittivity_at_633_nm": {"ε1": -4.0, "ε2": 38}, "interband_ε2": {"0.5 eV": 94, "0.75 eV": 73, "1 eV": 53, "1.25 eV": 48, "1.5 eV": 47, "2 eV": 37, "3 eV": 18, "5 eV": 11}, "plasmonic_quality_−ε1/ε2_at_633_nm": 0.1, "colour_CIELAB": {"L*": 85, "a*": -1, "b*": -1, "C*": 2}, "sunlight_absorbed_by_an_opaque_piece_percent": 34, "daylight_through_a_10_nm_film_percent": 10, "width_of_hyperbolic_range_eV": 0.0, "absorption_of_a_small_sphere_in_water_um2_per_um3": {"400 to 700 nm": 9.2, "700 to 1350 nm": 2.8}, "mean_interband_ε2_from_800_to_2500_nm": 60}, "structure": {"cell": {"a": 5.159, "b": 7.26, "c": 7.259}, "sites": [["Ta", "4a", 0, 0, 0], ["Ta", "4b", 0.25, 0.125, 0.3741], ["Nb", "4b", 0.25, 0.3747, 0.1245], ["Rh", "4b", 0.25, 0.2518, 0.7495]], "relaxed_in": "r²SCAN", "starting_structure": "a calculated one from the Open Quantum Materials Database"}, "ground_state": {"method": "r²SCAN", "program": "dft", "energy_above_hull_meV_per_atom": 0, "magnetic_order": "none"}, "notes_on_the_results": {"notes": ["The free electrons' plasma energy is 3.74 eV (3.8 along a, 3.7 along b and 3.7 along c). The mean ε₁ first rises through zero at 0.35 eV, but with an ε₂ of 116 that is too damped to count as a plasmon. The lowest zero that is sharp, or has little loss, is the plasmon at 10.41 eV.", "Up to 8 eV, the mean ε₂ of the transitions between bands has local peaks of 95 at 0.5 eV and 11 at 5.2 eV. It is already over 1 at 0.3 eV, the lowest energy that is looked at, so no onset is given. A clear window, in which it stays under 1 just above the plasmon, is looked for only where the plasmon lies under 5 eV.", "The absorption of a small sphere of it in water has no strong, clear peak between 0.5 and 5 eV, but rises to 44 μm² per μm³ by 5 eV. The sphere's plasmon needs ε₁ near −3.5 and a small ε₂.", "From 4.56 eV to 5.05 eV, ε₁ is negative for one polarisation and positive for another, and that is the widest of several such stretches. But to count as hyperbolic it has to be larger in size than ε₂ in both, and no such range is 0.05 eV wide. Within that stretch it comes nearest at 4.72 eV, where ε is −0.47 + 9.4i along a, 0.42 + 11i along b and 0.42 + 11i along c."]}, "run_times": {"this_property": ["r²SCAN single point with independent-particle optics (8 atoms, 420 k-points, 210-point k-mesh for the optics, 138 bands, k·p interpolation between the k-points): 75 s on 4 vCPUs (AMD EPYC)."]}}